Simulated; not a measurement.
{"formula": "Na3YbBr6", "space_group": "C2", "property": "relaxed structure and formation energy", "method": {"name": "r²SCAN+rVV10", "program": "dft", "known_error": "On compounds with a large volume per atom in our tests, it missed measured formation enthalpies by 0.06 eV per atom and volumes by 1.7% on average. Its competing phases and elements may have used any of our builds. Put on one zero, their energies agreed within 0.13 meV per atom in nine of ten, but about one magnetic run in fifty ended in another state."}, "notes": ["The values with spin–orbit coupling rest on a further run, with no atom moved and the spins started along c. All the others leave it out.", "The hull is built from a list of measured and predicted phases of these elements, in the same method. Most of those were relaxed by a learned potential and then loosely by DFT, which in a few left the potential's cell as it was.", "A label such as Na1 counts that element's sites, in the structure's order.", "The formation energy is relative to bcc Na, fcc Yb and solid Br₂.", "r²SCAN binds trivalent Yb too weakly, by about 0.6 eV for each Yb atom beyond its usual error, and divalent YbCl₂ by 0.4, in our tests against measurement. It also puts Yb's filled 4f levels too high, which narrows the gap of a compound of divalent Yb or closes it.", "Its gap is called direct or indirect in the zone of the magnetic cell, which is twice as large as the crystal's primitive cell and folds its bands.", "Its two gaps alone don't show whether spin–orbit coupling has inverted the bands.", "Beside the open 4f shell of trivalent Ce, Eu or Yb, the gap in r²SCAN+rVV10 usually opens at the 4f levels, and was 4 to 8 times too narrow in our tests on five oxides.", "With spin–orbit coupling a gap in r²SCAN+rVV10 is usually too narrow, unless the bands are inverted, so it needn't be nearer the real one than the gap without.", "r²SCAN+rVV10 can choose the wrong magnetic order, or give one to a crystal that really has none."], "structure": {"cell": {"a": 7.249, "b": 12.427, "c": 7.015, "beta": 110.57}, "sites": [["Na", "2a", 0, 0, 0], ["Na", "2a", 0, 0.3315, 0], ["Na", "2b", 0, 0.493, 0.5], ["Yb", "2a", 0, 0.6687, 0], ["Br", "4c", 0.237, 0.509, 0.2407], ["Br", "4c", 0.2335, 0.6653, 0.7619], ["Br", "4c", 0.2417, 0.8265, 0.2406]], "relaxed_in": "r²SCAN+rVV10", "before_relaxation": {"source": "a guess, made by putting other elements into another crystal's structure, and relaxing or resizing it with learned potentials", "space_group": "C2", "cell": {"a": 7.327, "b": 12.448, "c": 7.31, "beta": 110.03}, "sites": [["Na", "2a", 0, 0, 0], ["Na", "2a", 0, 0.3322, 0], ["Na", "2b", 0, 0.4945, 0.5], ["Yb", "2a", 0, 0.6701, 0], ["Br", "4c", 0.2269, 0.5102, 0.2363], ["Br", "4c", 0.2315, 0.6637, 0.7711], ["Br", "4c", 0.2409, 0.8283, 0.2281]]}}, "values": {"formation_energy_eV_per_atom": -1.82, "energy_above_hull_meV_per_atom": 7, "cohesive_energy_eV_per_atom": 3.27, "band_gap_eV": 0.42, "gap_is_direct": false, "least_direct_gap_eV": 0.44, "density_g_per_cm3": 4.05, "volume_Å3_per_atom": 29.58, "magnetic_order": "antiferromagnetic", "kind_of_order_is_decided_in_this_method": true, "net_moment_μB_per_formula_unit": 0.0, "formation_energy_with_spin_orbit_eV_per_atom": -1.824, "band_gap_with_spin_orbit_eV": 0.14, "dimensions_of_bonding": 3, "is_polar": true, "nearest_neighbours_Å": {"Yb–Br": 2.76, "Na–Br": 2.91}, "neighbours": {"Na1, Na2 and Na3": "6 Br at 2.91 to 2.96 Å [NaBr₆ octahedron, angles 83 to 95°]", "Yb": "6 Br (2 at 2.76 and 4 at 2.77 Å) [YbBr₆ octahedron]", "Br1, Br2 and Br3": "1 Yb at 2.76 to 2.77 Å and 3 Na at 2.91 to 2.96 Å"}, "lowest_mixture_of_other_formulas": [{"formula": "NaBr", "space_group": "Fm-3m", "share_of_atoms": 0.6, "formation_energy_eV_per_atom": -1.8, "structure_is_from": "the Materials Project"}, {"formula": "YbBr3", "space_group": "R-3", "share_of_atoms": 0.4, "formation_energy_eV_per_atom": -1.869, "structure_is_by_analogy": true}], "energy_above_that_mixture_meV_per_atom": 7}, "notes_on_the_results": {"notes": ["DFT reaches this structure both by itself and after a learned potential has taken the relaxation's first steps. No distortion of lower symmetry was looked for, except any that an order of spins or orbitals brings, so the crystal may be unstable against one.", "Through their 6 Br, Na1 and Na2 each share edges with 5 Na and 3 Yb, and corners with 2 Na (Na–Br–Na 173°). Through its 6 Br, Na3 shares edges with 4 Na and 2 Yb, and corners with 4 Na (Na–Br–Na 173°) and 2 Yb. Through its 6 Br, Yb shares edges with 8 Na, and corners with 2 Na.", "Another structure of this formula, one built by analogy with a form of Na₃TmBr₆, in space group P2_1/c, lies 3 meV per atom above the crystal, which counts as a tie, and its volume is about 5% smaller.", "The relaxed crystal is itself among the listed phases, one built by analogy with a form of Li₃ErBr₆."]}, "run_times": {"relaxation_and_ground_state": ["The learned potential PET-MAD, first guess at the structure, which DFT may not use (10 atoms): 14 s on 4 vCPUs (Intel Xeon).", "r²SCAN+rVV10 single point, 6 runs (10 atoms): from 7 s (36 k-points, light settings) to 23 s (36 k-points, spin-polarised) on 4 vCPUs (Intel Xeon), summing to 1.7 min.", "r²SCAN+rVV10 single point, 10 runs (spin-polarised): from 9 s (20 atoms, 18 k-points, light settings) to 34 s (20 atoms, 80 k-points) on 16 vCPUs, summing to 3.0 min.", "r²SCAN+rVV10 relaxation, 2 runs (10 atoms, spin-polarised): 13 s (32 k-points, 4 steps) and 16 s (5×5×5 k-mesh, 6 steps) on 16 vCPUs.", "r²SCAN+rVV10 single point with band energies, 3 runs (20 atoms, spin-polarised): from 24 s (24 k-points, bands at 10 k-points) to 42 s (80 k-points, bands at 93 k-points) on 16 vCPUs, summing to 99 s.", "r²SCAN+rVV10+SOC single point with band energies, 2 runs (20 atoms, 24 k-points): 54 s (with a search for the band edges over many further k-points) and 92 s (bands at 10 k-points) on 16 vCPUs.", "Together these used 2.1 vCPU-hours."]}}